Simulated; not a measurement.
{"formula": "VC5O4NH4Se", "space_group": "P-1", "property": "a calculation that gave no result", "of": {"calculation": "magnetocrystalline anisotropy", "settings": {"functional": "r2SCAN", "self-consistent": false}}, "method": {"name": "magnetocrystalline anisotropy, for the crystal as relaxed in r²SCAN+rVV10", "program": "dft"}, "notes": ["The remaining notes are on the crystal's structure and ground state.", "Without a U, the gap in r²SCAN+rVV10 of a compound with moments on an open d shell can be several times too narrow.", "r²SCAN+rVV10 can choose the wrong magnetic order, or give one to a crystal that really has none."], "structure": {"cell": {"a": 7.048, "b": 10.835, "c": 10.909, "alpha": 115.17, "beta": 106.62, "gamma": 93.54}, "sites": [["N", "2i", 0.0134, 0.3064, 0.1138], ["N", "2i", 0.0319, 0.804, 0.5731], ["H", "2i", 0.0429, 0.4045, 0.5774], ["H", "2i", 0.1028, 0.8951, 0.9362], ["H", "2i", 0.1355, 1.0095, 0.7279], ["H", "2i", 0.1559, 0.5074, 0.1788], ["H", "2i", 0.2266, 0.0616, 0.178], ["H", "2i", 0.2843, 0.544, 0.528], ["H", "2i", 0.472, 0.9786, 0.8431], ["H", "2i", 0.4962, 0.4801, 0.2892], ["V", "2i", 0.2594, 0.1738, 0.5334], ["V", "2i", 0.2687, 0.6784, 0.0094], ["C", "2i", 0.035, 0.1839, 0.1137], ["C", "2i", 0.0738, 0.676, 0.5186], ["C", "2i", 0.1754, 0.9084, 0.6876], ["C", "2i", 0.1788, 0.4094, 0.1787], ["C", "2i", 0.2196, 0.16, 0.1753], ["C", "2i", 0.2567, 0.6483, 0.5776], ["C", "2i", 0.3637, 0.8894, 0.7508], ["C", "2i", 0.3693, 0.3933, 0.2418], ["C", "2i", 0.3931, 0.2659, 0.2399], ["C", "2i", 0.4077, 0.7571, 0.6962], ["O", "2i", 0.1631, 0.231, 0.6942], ["O", "2i", 0.1646, 0.7536, 0.1656], ["O", "2i", 0.1953, 0.9968, 0.3651], ["O", "2i", 0.1978, 0.4909, 0.8555], ["O", "2i", 0.3893, 0.2974, 0.5307], ["O", "2i", 0.4098, 0.79, 0.9969], ["O", "2i", 0.4725, 0.1036, 0.6363], ["O", "2i", 0.4723, 0.6144, 0.126], ["Se", "2i", 0.2858, 0.3509, 0.8697], ["Se", "2i", 0.2848, 0.8487, 0.3491]], "relaxed_in": "r²SCAN+rVV10", "starting_structure": "a measured one from the Crystallography Open Database"}, "ground_state": {"method": "r²SCAN+rVV10", "program": "dft", "energy_above_hull_meV_per_atom": 292, "magnetic_order": "antiferromagnetic"}, "notes_on_the_results": {"notes": ["The anisotropy is not settled, since second variation couldn't be solved, and self-consistent runs alone aren't made for an order of so low a symmetry. The finest k-mesh has 8 points, with a smearing of 0.05 eV."]}, "run_times": {"this_calculation": ["r²SCAN single point with force-theorem magnetic anisotropy, stopped by an error (128 atoms, 8 k-points, spin-polarised): 9.6 min on 16 vCPUs (AMD EPYC).", "r²SCAN single point (128 atoms, 8 k-points, spin-polarised): 3.0 min on 16 vCPUs (AMD EPYC).", "pymatgen, Ewald sums of magnetic dipoles: 1 s on 4 vCPUs (AMD EPYC).", "Together these used 3.4 vCPU-hours."]}}